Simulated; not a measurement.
{"formula": "Au8Zn2Sn", "space_group": "C2/m", "property": "band gap", "method": {"name": "HSE06, without phonons or spin–orbit coupling", "program": "dft", "known_error": "In our tests HSE06 closed several narrow gaps, of up to 0.3 eV, and an optical one of 0.75 eV. A zero can also be false where the real crystal has a lower symmetry."}, "structure": {"cell": {"a": 15.04, "b": 3.985, "c": 6.727, "beta": 106.22}, "sites": [["Au", "4i", 0.1035, 0, 0.4705], ["Au", "4i", 0.1759, 0, 0.9331], ["Au", "4i", 0.3326, 0, 0.7523], ["Au", "4i", 0.4637, 0, 0.2769], ["Zn", "4i", 0.2895, 0, 0.33], ["Sn", "2a", 0, 0, 0]], "relaxed_in": "r²SCAN", "starting_structure": "a calculated one from the Alexandria database"}, "values": {"band_gap_eV": 0.0, "band_gap_with_spin_orbit_eV": null}, "ground_state": {"method": "r²SCAN", "program": "dft", "energy_above_hull_meV_per_atom": 32, "band_gap_eV": 0.0, "band_gap_with_spin_orbit_eV": 0.0, "magnetic_order": "none"}, "notes_on_the_results": {"notes": ["HSE06 with spin–orbit coupling wasn't run, since so plain a metal would have no gap with it either."]}, "run_times": {"this_property": ["HSE06 single point with band energies (11 atoms, 80 k-points, bands at 15 k-points): 76 s on 16 vCPUs (Intel Xeon)."]}}